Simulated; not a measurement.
{"formula": "SrCa3Sn2", "space_group": "Pmc2_1", "property": "effective masses", "method": {"name": "r²SCAN without spin–orbit coupling or phonons, as the bare bands' conductivity masses, averaged over each edge's carriers at 300 K", "program": "The DFT code and BoltzTraP2 26.3.1", "known_error": "In our tests against HSE06 with spin–orbit coupling, r²SCAN's mean masses were 8% off for the electrons of 12 semiconductors and 13% off for the holes of nine, which were mostly too light."}, "notes": ["A carrier's mass is the harmonic mean over directions.", "The distance to the next band is the least at one k-point, among the states within 0.1 eV of the edge.", "Spin–orbit coupling on its heavy atoms can change the masses markedly."], "structure": {"cell": {"a": 5.112, "b": 9.569, "c": 8.234}, "sites": [["Sr", "2a", 0, 0.0662, 0], ["Ca", "2a", 0, 0.3252, 0.3697], ["Ca", "2b", 0.5, 0.1828, 0.6722], ["Ca", "2b", 0.5, 0.4293, 0.0441], ["Sn", "2a", 0, 0.3606, 0.7614], ["Sn", "2b", 0.5, 0.144, 0.2793]], "relaxed_in": "r²SCAN", "starting_structure": "a calculated one from the Alexandria database"}, "values": {"electron_mass_mₑ": 0.27, "electron_masses_by_direction_mₑ": {"along a": 0.12, "along b": 0.65, "along c": 0.71}, "electron_density_of_states_mass_mₑ": 0.38, "effective_density_of_conduction_states_at_300_K_per_cm3": 5.9e+18, "conduction_bottom_at": "Γ", "distance_to_the_next_conduction_band_eV": 0.08, "hole_mass_mₑ": 0.49, "hole_masses_by_direction_mₑ": {"along c": 0.2, "along b": 1.6, "along a": 2.0}, "hole_density_of_states_mass_mₑ": 0.84, "effective_density_of_valence_states_at_300_K_per_cm3": 1.9e+19, "valence_top_at": "Γ", "distance_to_the_next_valence_band_eV": 0.22}, "ground_state": {"method": "r²SCAN", "program": "dft", "energy_above_hull_meV_per_atom": 6, "magnetic_order": "none"}, "notes_on_the_results": {"notes": ["The remaining notes are on the crystal's structure and ground state.", "At its size, the gap in r²SCAN is typically 20 to 40% too narrow, by our tests, and can be under half the real one."]}, "run_times": {"this_property": ["r²SCAN single point with band energies, 6 runs (12 atoms, 60 k-points): from 16 s (bands at 36 k-points) to 42 s (bands at 320 k-points) on 16 vCPUs (AMD EPYC), summing to 3.4 min.", "BoltzTraP2, band interpolation and Boltzmann transport (12 atoms, 7 bands, 677 irreducible k-points): 15 s on 4 vCPUs (AMD EPYC).", "Together these used 55 vCPU-minutes."]}}